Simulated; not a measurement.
{"formula": "LiEu(SO4)2", "space_group": "P-4n2", "property": "Mössbauer parameters", "of": {"nucleus": "151Eu"}, "method": {"name": "r²SCAN", "program": "dft", "known_error": "In our tests its isomer shifts missed 26 measured ones by 1.3 mm/s on average, of a range of 14."}, "notes": ["The parameters are for atoms at rest. Velocities are for the γ ray of 21.54 keV. The coupling is eQVzz, for the ground level's tabulated quadrupole moment Q of +903 mb (Stone, IAEA, INDC(NDS)-0833, 2021).", "The isomer shift is against EuF₃, from the density at the nucleus by a straight line that is fitted to the measured shifts of 26 sites. It spreads the shifts of Eu(II) about half as widely again as they are measured. For Eu(III) it has held only in oxides and a fluoride. Beside Cl and Br, r²SCAN left that ion partly divalent, and its shift 4 mm/s too low. We haven't compared this nucleus's calculated couplings with measured ones.", "Spin–orbit coupling is left out, which can move the gradients at and beside Eu. In our tests it moved some heavy elements' by next to nothing, and Bi's in Bi₂Se₃ by over half.", "The gradients are those of the magnetic state, whose order, uneven filling of the orbitals or slight distortion can give a site a gradient or an asymmetry that the structure's symmetry forbids.", "The remaining notes are on the crystal's structure and ground state.", "r²SCAN puts Eu's filled 4f levels too high, which narrows the gap of a compound of divalent Eu or closes it, and its volume can be 5% too small. It also binds trivalent Eu too weakly, by about 0.6 eV for each Eu atom beyond its usual error, in our test against measurement.", "Beside the open 4f shell of trivalent Ce, Eu or Yb, the gap in r²SCAN usually opens at the 4f levels, and was 4 to 8 times too narrow in our tests on five oxides.", "r²SCAN can choose the wrong magnetic order, or give one to a crystal that really has none."], "caution": "The crystal's structure or ground state is in some doubt; see the notes after the results.", "values": {"sites": {"Eu": {"isomer_shift_mm_per_s": -1.5, "quadrupole_coupling_mm_per_s": null}}}, "structure": {"cell": {"a": 7.599, "c": 6.142}, "sites": [["Li", "2c", 0, 0.5, 0.25], ["Eu", "2d", 0, 0.5, 0.75], ["S", "4f", 0.2214, 0.2786, 0.25], ["O", "8i", 0.0949, 0.798, 0.678], ["O", "8i", 0.097, 0.3248, 0.0702]], "relaxed_in": "r²SCAN", "starting_structure": "a measured one from the Crystallography Open Database"}, "ground_state": {"method": "r²SCAN", "program": "dft", "energy_above_hull_meV_per_atom": 128, "magnetic_order": "ferromagnetic", "kind_of_order_is_decided_in_this_method": false}, "notes_on_the_results": {"notes": ["At Eu the calculation gives a quadrupole coupling eQVzz of ±10.80 mm/s, from Vzz = ±8.59 and η = 0.99, with Vzz in 10²¹ V/m².", "No quadrupole coupling is given as a value, since the f shell isn't half full, and this calculation can't be relied on for which of its orbitals are filled.", "No hyperfine field is given, since in our tests at Eu and Gd its contact part was 3 to 8 times the whole measured field.", "The remaining notes are on the crystal's structure and ground state.", "Its volume ends 9% larger than in the measured structure from which it began, which is beyond the usual error.", "The crystal's relaxation began in space group Pnn2 with 24 atoms in the primitive cell, and ended within 0.03 Å of the higher symmetry of space group P-4n2.", "Its Eu has a moment of about 6 μB, which marks it as trivalent, or nearly so. The real trivalent ion has no moment in its ground state, since its orbital moment, which is left out here, cancels its spin. r²SCAN also puts its one empty majority-spin 4f level at or just above the Fermi level, which closes any real gap or makes it far too narrow.", "The magnetic order is undecided, since the lowest states are too close to rank with confidence.", "The gap depends on the order: in r²SCAN and on the same k-points, another state, with opposed spins and no net moment, has a gap that is 0.06 eV wider."]}, "run_times": {"this_property": ["r²SCAN single point with electric field gradients (24 atoms, 108 k-points, spin-polarised): 71 s on 16 vCPUs (AMD EPYC)."]}}